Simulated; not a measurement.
{"formula": "BaZnV2O7", "space_group": "P2_1/c", "property": "effective masses", "method": {"name": "r²SCAN without spin–orbit coupling or phonons, as the bare bands' conductivity masses, averaged over each edge's carriers at 300 K", "program": "The DFT code and BoltzTraP2 26.3.1"}, "notes": ["A carrier's mass is the harmonic mean over directions.", "The distance to the next band is the least at one k-point, among the states within 0.1 eV of the edge.", "Coordinates of k are in the reciprocal axes of the conventional cell.", "The remaining notes are on the crystal's structure and ground state.", "A crystal with this formula and space group has been made, but this one began from another, predicted structure, and needn't have the same arrangement of atoms.", "In our tests on thirteen oxides of pentavalent V, the gap in r²SCAN was from 13% narrower than the measured one to 30% wider, and more often wider."], "caution": "Some of these results are doubtful; see the notes after them.", "values": {"electron_mass_mₑ": 6.0, "electron_masses_by_direction_mₑ": {"at 3° from a": 2.4, "along b": 25, "at 3° from the normal to the ab plane": 26}, "electron_density_of_states_mass_mₑ": 9.6, "effective_density_of_conduction_states_at_300_K_per_cm3": 7.5e+20, "conduction_bottom_at": "zone-boundary point k = (0, 0.5, 0)", "distance_to_the_next_conduction_band_eV": 0.0, "hole_mass_mₑ": 5.2, "hole_masses_by_direction_mₑ": {"at 2° from a": 2.1, "at 2° from the normal to the ab plane": 20, "along b": 24}, "hole_density_of_states_mass_mₑ": 6.0, "effective_density_of_valence_states_at_300_K_per_cm3": 3.7e+20, "valence_top_at": "Γ", "distance_to_the_next_valence_band_eV": 0.0}, "structure": {"cell": {"a": 5.561, "b": 15.182, "c": 8.763, "beta": 122.33}, "sites": [["Ba", "4e", 0.0689, 0.2161, 0.353], ["Zn", "4e", 0.0729, 0.5494, 0.867], ["V", "4e", 0.4161, 0.0632, 0.2135], ["V", "4e", 0.4165, 0.6323, 0.6668], ["O", "4e", 0.2185, 0.142, 0.71], ["O", "4e", 0.2397, 0.0531, 0.3217], ["O", "4e", 0.2221, 0.5534, 0.131], ["O", "4e", 0.2695, 0.7155, 0.5233], ["O", "4e", 0.3496, 0.1617, 0.1204], ["O", "4e", 0.3121, 0.5267, 0.5582], ["O", "4e", 0.2975, 0.6369, 0.8079]], "relaxed_in": "r²SCAN", "starting_structure": "a calculated one from the Alexandria database"}, "ground_state": {"method": "r²SCAN", "program": "dft", "energy_above_hull_meV_per_atom": 0, "magnetic_order": "none"}, "notes_on_the_results": {"notes": ["The conduction band comes within 0.02 eV of its bottom at Γ too.", "Two bands meet at the conduction bottom, to within 5 meV.", "The remaining notes are on the crystal's structure and ground state.", "The crystal's relaxation moved far from the starting structure.", "Learned potentials relaxed some other structures of this formula and put them higher, and DFT didn't calculate them, so one may still be lower."], "on_the_method": {"known_error": "We have no test on bands as narrow as its electrons' and holes', whose masses depend strongly on the functional, and whose real carriers often hop as small polarons."}}, "run_times": {"this_property": ["r²SCAN single point with band energies, 6 runs (44 atoms, 18 k-points): from 6 s (bands at 1 k-point) to 1.8 min (bands at 320 k-points) on 16 vCPUs, summing to 5.5 min.", "BoltzTraP2, band interpolation and Boltzmann transport (44 atoms, 21 bands, 314 irreducible k-points): 6 s on 4 vCPUs (AMD EPYC).", "Together these used 89 vCPU-minutes."]}}